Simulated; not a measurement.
{"material": "amorphous In₀.₆Hf₀.₄O₁.₇ on GaN", "family": "amorphous insulators on GaN and silicon carbide", "design": {"channel": "GaN", "host": "In", "guest": "Hf", "share": 0.4, "nitrogen": 0}, "what": "one cell of amorphous In₀.₆Hf₀.₄O₁.₇", "formula": "Hf16In24O68", "method": "Quenched from the melt with the learned potential PET-MAD, which also gave the vibrations, and relaxed with its cell in r²SCAN (our DFT code). The gap with vibrations is from one snapshot, so its difference from the gap at rest is noisy. A gap is at Γ. It passes over one filled level for every 20 anions, and up to as many empty ones that are spread over fewer than ten atoms. The optical permittivity is from r²SCAN in VASP.", "check_against_measurements": {"summary": "Barriers for holes were compared with 18 photoemission values from three groups, mostly of simple oxides on GaN. A change of insulator within one group's values was 0.63 eV off, against 1.03 eV for predicting no change, but among the metal oxides alone it was hardly better than predicting no change. Barriers for electrons failed the same check (1.6 eV off, no better than no change), and oxynitrides, the interface's own dipole and the other properties are unchecked.", "properties": {"barrier for holes": {"bar": "missed, with an error in a change of 0.63 eV, where 0.5 was allowed and predicting no change gives 1.03", "least_change_taken_as_resolved": "0.65 eV"}}, "failed": {"barrier for electrons": "an error in a change of 1.63 eV, against a bar of 0.50 and 1.60 for predicting no change"}}, "known_limit": "Against 12 measured cases on GaN and SiC, ten of this method's conduction edges were within about 0.8 eV, as often high as low. MgO's was about 3 eV too low, and that of an oxide of Al and Ti 1.5 eV too high. So a change in the barrier for electrons between insulators was no better than predicting none.", "caveats": ["By our own rule, a cell is partly crystallised if its cations' strongest Bragg peak is over half a perfect crystal's. Glassy ones have 0.15 to 0.4 of it, and some lie between.", "The hybrid's gaps of these glasses can miss those of real films by about 2 eV either way. Silica's is 9.9 eV against a measured 8.9 (Afanas'ev and Stesmans, 2000), and MgO's barriers on GaN are 2.3 eV for holes and 0.1 for electrons, against a measured 1.2 and 2.8 (Supardan and colleagues, 2019)."], "quench_ps": 14.4, "partly_crystallised": false, "density_g_cm3": 7.736, "optical_permittivity_zz": 4.258, "gap_ev": {"r2scan": 2.286, "hse06": 3.294, "dielectric_dependent_pbe0": 3.89, "dielectric_dependent_pbe0_with_vibrations": 3.729}, "cations": {"Hf": {"anions_around": 6.625, "median_bond_angstrom": 2.129}, "In": {"anions_around": 5.458, "median_bond_angstrom": 2.155}}, "largest_force_left_ev_angstrom": 0.042, "structure_from_learned_potential": {"lattice_angstrom": [[11.301, 0.0, 0.0], [0.0, 11.301, 0.0], [0.0, 0.0, 11.301]], "sites_fractional": [["O", 0.056, 0.808, 0.8071], ["O", 0.4125, 0.2613, 0.3873], ["Hf", 0.7777, 0.1596, 0.7681], ["O", 0.2698, 0.1912, 0.5491], ["O", 0.7834, 0.2293, 0.6012], ["O", 0.7005, 0.5409, 0.688], ["O", 0.1458, 0.8776, 0.1569], ["O", 0.8795, 0.7175, 0.5878], ["O", 0.3594, 0.394, 0.0052], ["In", 0.4531, 0.0828, 0.7464], ["O", 0.0544, 0.1212, 0.5904], ["In", 0.7695, 0.0698, 0.2661], ["O", 0.7266, 0.1213, 0.0853], ["In", 0.7595, 0.4751, 0.843], ["O", 0.1219, 0.1985, 0.3655], ["In", 0.8056, 0.7368, 0.0438], ["O", 0.2965, 0.7225, 0.6235], ["In", 0.5309, 0.3262, 0.9099], ["In", 0.4284, 0.3307, 0.2007], ["O", 0.6581, 0.6506, 0.389], ["O", 0.1748, 0.0325, 0.7719], ["O", 0.6581, 0.1445, 0.4003], ["In", 0.7038, 0.6696, 0.5658], ["In", 0.5613, 0.5527, 0.0906], ["In", 0.5563, 0.0397, 0.063], ["Hf", 0.1754, 0.04, 0.4797], ["O", 0.4736, 0.1518, 0.9333], ["O", 0.3543, 0.4586, 0.5052], ["In", 0.6951, 0.8581, 0.7971], ["O", 0.3315, 0.216, 0.7717], ["In", 0.9469, 0.3339, 0.6242], ["In", 0.7718, 0.3071, 0.0919], ["In", 0.2772, 0.0046, 0.1664], ["Hf", 0.4386, 0.8093, 0.5443], ["Hf", 0.6738, 0.0155, 0.5456], ["O", 0.525, 0.3643, 0.7264], ["O", 0.3967, 0.9123, 0.7758], ["O", 0.2116, 0.6358, 0.0965], ["O", 0.9578, 0.0582, 0.2038], ["Hf", 0.9884, 0.867, 0.2312], ["O", 0.3102, 0.0217, 0.3453], ["O", 0.4551, 0.1469, 0.188], ["In", 0.5992, 0.7995, 0.2939], ["Hf", 0.4962, 0.555, 0.4131], ["O", 0.5521, 0.7294, 0.809], ["O", 0.6063, 0.8971, 0.9543], ["O", 0.5928, 0.503, 0.9141], ["Hf", 0.9978, 0.9922, 0.7614], ["Hf", 0.1659, 0.2082, 0.7044], ["O", 0.1371, 0.3033, 0.8656], ["Hf", 0.2267, 0.855, 0.7209], ["O", 0.2598, 0.3711, 0.2554], ["O", 0.6365, 0.8427, 0.6135], ["Hf", 0.8986, 0.0502, 0.026], ["O", 0.8772, 0.4374, 0.489], ["O", 0.078, 0.8987, 0.61], ["O", 0.0739, 0.6057, 0.6206], ["O", 0.2653, 0.7553, 0.8844], ["In", 0.1596, 0.5217, 0.2178], ["In", 0.9791, 0.5886, 0.463], ["O", 0.6399, 0.0474, 0.7314], ["O", 0.5961, 0.9716, 0.2372], ["O", 0.0335, 0.9739, 0.9515], ["O", 0.5919, 0.3606, 0.1015], ["O", 0.7196, 0.2829, 0.877], ["O", 0.2002, 0.1543, 0.0973], ["In", 0.5182, 0.5575, 0.7457], ["Hf", 0.4763, 0.0898, 0.3617], ["O", 0.8155, 0.7122, 0.8605], ["O", 0.9393, 0.2286, 0.0286], ["O", 0.8469, 0.9727, 0.6386], ["O", 0.5106, 0.1232, 0.5668], ["O", 0.8352, 0.9029, 0.1273], ["In", 0.0523, 0.2262, 0.1968], ["O", 0.1327, 0.3636, 0.6031], ["Hf", 0.2817, 0.561, 0.9479], ["Hf", 0.4436, 0.8092, 0.9256], ["O", 0.5965, 0.4133, 0.4611], ["Hf", 0.0128, 0.4006, 0.9493], ["O", 0.9518, 0.7446, 0.3642], ["Hf", 0.2276, 0.3268, 0.4278], ["O", 0.122, 0.4954, 0.3917], ["O", 0.9559, 0.1796, 0.775], ["O", 0.4284, 0.6482, 0.005], ["O", 0.8432, 0.4617, 0.0084], ["In", 0.1124, 0.7844, 0.9942], ["O", 0.7938, 0.9476, 0.4126], ["O", 0.3351, 0.5266, 0.7809], ["In", 0.2835, 0.2256, 0.9547], ["O", 0.9765, 0.723, 0.1069], ["O", 0.0623, 0.3993, 0.1203], ["O", 0.9303, 0.4462, 0.7765], ["O", 0.0528, 0.9459, 0.3861], ["In", 0.2391, 0.541, 0.6271], ["O", 0.5084, 0.6399, 0.5778], ["O", 0.3973, 0.9272, 0.0568], ["Hf", 0.9332, 0.8734, 0.5056], ["O", 0.4679, 0.5124, 0.2449], ["O", 0.4351, 0.7339, 0.3832], ["In", 0.4739, 0.3061, 0.5638], ["O", 0.8289, 0.2647, 0.268], ["O", 0.8258, 0.0059, 0.8627], ["O", 0.5374, 0.9361, 0.4487], ["In", 0.7478, 0.3173, 0.4273], ["O", 0.6575, 0.6988, 0.1411], ["O", 0.3037, 0.9367, 0.5644], ["In", 0.9708, 0.6475, 0.7637], ["O", 0.0973, 0.5557, 0.9049]]}, "structure_after_r2scan": {"lattice_angstrom": [[11.679, 0.113, -0.025], [0.113, 10.81, 0.212], [-0.025, 0.212, 11.397]], "sites_fractional": [["O", 0.0585, 0.8077, 0.8135], ["O", 0.4065, 0.2636, 0.3799], ["Hf", 0.7759, 0.1633, 0.771], ["O", 0.2714, 0.2085, 0.5453], ["O", 0.7702, 0.2154, 0.5972], ["O", 0.6881, 0.5473, 0.6793], ["O", 0.1495, 0.8705, 0.1704], ["O", 0.878, 0.7125, 0.5929], ["O", 0.3604, 0.3828, 0.0017], ["In", 0.4626, 0.082, 0.7465], ["O", 0.0573, 0.1524, 0.5806], ["In", 0.768, 0.0782, 0.2764], ["O", 0.7274, 0.1119, 0.0917], ["In", 0.7593, 0.4994, 0.8383], ["O", 0.1418, 0.1936, 0.3494], ["In", 0.8366, 0.6784, 0.0605], ["O", 0.29, 0.7349, 0.6099], ["In", 0.5348, 0.3273, 0.9033], ["In", 0.4191, 0.3341, 0.1919], ["O", 0.6565, 0.6464, 0.3854], ["O", 0.1644, 0.0427, 0.7755], ["O", 0.6474, 0.1502, 0.399], ["In", 0.6991, 0.6853, 0.5565], ["In", 0.5628, 0.5474, 0.0797], ["In", 0.5565, 0.0378, 0.0719], ["Hf", 0.1683, 0.0508, 0.4824], ["O", 0.4757, 0.1473, 0.9336], ["O", 0.3461, 0.4722, 0.4941], ["In", 0.6977, 0.8483, 0.8151], ["O", 0.3362, 0.2165, 0.7685], ["In", 0.9501, 0.3156, 0.6195], ["In", 0.7685, 0.3089, 0.088], ["In", 0.2909, 0.9842, 0.1844], ["Hf", 0.4009, 0.8271, 0.495], ["Hf", 0.6787, 0.0253, 0.5564], ["O", 0.5161, 0.3676, 0.7213], ["O", 0.3775, 0.9279, 0.7962], ["O", 0.2166, 0.6353, 0.0849], ["O", 0.9503, 0.052, 0.2088], ["Hf", 0.9963, 0.8596, 0.243], ["O", 0.3277, 0.9849, 0.3645], ["O", 0.4462, 0.1384, 0.1924], ["In", 0.602, 0.7846, 0.2674], ["Hf", 0.4921, 0.56, 0.4063], ["O", 0.5452, 0.7404, 0.8055], ["O", 0.5992, 0.8962, 0.9589], ["O", 0.5939, 0.509, 0.9031], ["Hf", 0.9976, 0.9929, 0.7736], ["Hf", 0.1792, 0.2201, 0.7023], ["O", 0.1457, 0.2945, 0.8688], ["Hf", 0.2278, 0.861, 0.7234], ["O", 0.259, 0.397, 0.2468], ["O", 0.683, 0.8533, 0.6319], ["Hf", 0.8861, 0.0301, 0.0334], ["O", 0.8746, 0.4289, 0.492], ["O", 0.0793, 0.9133, 0.6162], ["O", 0.0798, 0.6293, 0.6147], ["O", 0.2644, 0.7541, 0.8828], ["In", 0.1228, 0.533, 0.1982], ["In", 0.9772, 0.5832, 0.474], ["O", 0.6422, 0.0534, 0.7408], ["O", 0.6033, 0.9704, 0.2483], ["O", 0.0297, 0.967, 0.9638], ["O", 0.5885, 0.3483, 0.0918], ["O", 0.7222, 0.29, 0.8783], ["O", 0.2107, 0.1357, 0.0971], ["In", 0.513, 0.5698, 0.7314], ["Hf", 0.4821, 0.0908, 0.3685], ["O", 0.8236, 0.6986, 0.8709], ["O", 0.9313, 0.22, 0.0258], ["O", 0.8661, 0.9877, 0.6499], ["O", 0.5109, 0.1257, 0.569], ["O", 0.8527, 0.8696, 0.1271], ["In", 0.0632, 0.2068, 0.1816], ["O", 0.1306, 0.382, 0.6074], ["Hf", 0.2794, 0.5534, 0.9421], ["Hf", 0.4404, 0.81, 0.9276], ["O", 0.5855, 0.4148, 0.4698], ["Hf", 0.0095, 0.3799, 0.9335], ["O", 0.9451, 0.7467, 0.3757], ["Hf", 0.2249, 0.3443, 0.4122], ["O", 0.104, 0.493, 0.3774], ["O", 0.9503, 0.1923, 0.7775], ["O", 0.4244, 0.6374, 0.9993], ["O", 0.8414, 0.4767, 0.0115], ["In", 0.1195, 0.7862, 0.0018], ["O", 0.8015, 0.9652, 0.429], ["O", 0.3361, 0.5328, 0.7758], ["In", 0.2934, 0.2083, 0.9529], ["O", 0.9993, 0.6878, 0.137], ["O", 0.0615, 0.3867, 0.1048], ["O", 0.9244, 0.4479, 0.7735], ["O", 0.0555, 0.9458, 0.3942], ["In", 0.2371, 0.5482, 0.626], ["O", 0.4996, 0.6699, 0.5583], ["O", 0.4083, 0.9113, 0.0741], ["Hf", 0.9354, 0.8785, 0.5197], ["O", 0.4843, 0.5083, 0.2413], ["O", 0.4316, 0.7393, 0.3435], ["In", 0.4561, 0.3097, 0.5632], ["O", 0.8085, 0.2753, 0.2697], ["O", 0.8256, 0.0028, 0.8689], ["O", 0.5411, 0.9304, 0.4698], ["In", 0.7359, 0.3261, 0.4314], ["O", 0.6732, 0.6803, 0.132], ["O", 0.2975, 0.9611, 0.5787], ["In", 0.9793, 0.6446, 0.7628], ["O", 0.0964, 0.545, 0.8998]]}, "run_times": ["r²SCAN and HSE06 on the channel's crystal in our DFT code (4 atoms): 11 s on 16 vCPUs (Intel Xeon).", "melt, quench and vibrations of the glass with PET-MAD, 6 runs (108 atoms): 2,536 to 2,999 s each on 4 vCPUs (AMD EPYC).", "r²SCAN relaxation of the glass in our DFT code, 6 runs (108 atoms): 179 to 828 s each on 16 vCPUs (AMD EPYC, Intel Xeon).", "levels of the glass in our DFT code, once with HSE06 and twice with dielectric-dependent PBE0, 6 runs (108 atoms): 444 to 986 s each on 16 vCPUs (AMD EPYC, Intel Xeon).", "melt and quench of the insulator on the channel with PET-MAD, 10 runs (293 atoms): 1,024 to 2,036 s each on 16 vCPUs (AMD EPYC, Intel Xeon).", "r²SCAN relaxation of the stack in our DFT code, 10 runs (383 atoms): 410 to 1,141 s each on 16 vCPUs (AMD EPYC, Intel Xeon)."]}